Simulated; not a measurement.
{"formula": "NaTlB2Br8", "space_group": "R-3", "property": "band gap", "method": {"name": "HSE06, without phonons or spin–orbit coupling, but for the values that name the coupling", "program": "dft", "known_error": "In our tests on ten halides of Tl or Pb, HSE06 without spin–orbit coupling missed the measured gap by 0.3 eV on average, either way."}, "notes": ["HSE06's band edges were sought on its k-mesh, at points where the ground state's bands lie at or near their edges, and where its own levels pointed to a narrower gap. So a place that symmetry doesn't fix is usually taken from those bands, and is only rough.", "The change that spin–orbit coupling makes to the gap is from HSE06 made self-consistent with it.", "In our tests on five halides of Tl or Pb, HSE06's gap with the coupling was 0.4 to 1.0 eV narrower than the measured one.", "Coordinates of k are in the reciprocal axes of the conventional cell."], "structure": {"cell": {"a": 6.389, "c": 27.792}, "sites": [["Na", "3a", 0, 0, 0], ["Tl", "3b", 0, 0, 0.5], ["B", "6c", 0, 0, 0.2452], ["Br", "6c", 0, 0, 0.173], ["Br", "18f", 0.0193, 0.3829, 0.9359]], "relaxed_in": "r²SCAN+rVV10", "starting_structure": "a calculated one from the Alexandria database"}, "values": {"band_gap_eV": 5.53, "gap_type": "indirect", "valence_top_at": "zone-boundary point k = (0, 0.5, 1)", "conduction_bottom_at": "zone-boundary point k = (0, 0, 1.5)", "least_direct_gap_eV": 5.58, "least_direct_gap_at": "near k = (0, 0, 0.8)", "band_gap_with_spin_orbit_eV": 4.9, "least_direct_gap_with_spin_orbit_eV": 4.94}, "ground_state": {"method": "r²SCAN+rVV10", "program": "dft", "energy_above_hull_meV_per_atom": 5, "band_gap_eV": 4.85, "band_gap_with_spin_orbit_eV": 4.2, "magnetic_order": "none"}, "run_times": {"this_property": ["HSE06 single point with band energies, 2 runs (12 atoms): 7 s (16 k-points, bands at 2 k-points) and 22 s (25 k-points, bands at 7 k-points) on 16 vCPUs.", "HSE06+SOC single point with band energies (12 atoms, 16 k-points, bands at 2 k-points): 49 s on 16 vCPUs (AMD EPYC).", "Together these used 21 vCPU-minutes."]}}